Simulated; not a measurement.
{"series": "one dangling bond's passivants (at H141, a dangling bond on Si, backed by three O) in a stack of SiO₂ on Si(001) (model 2), by the passivant", "what_changes": "the passivant", "about": "These values are gathered from the members' own records, and the series may have further members that aren't given here. A pair of members is compared in the methods that have both. The methods disagree on it if two put it in opposite orders, each by more than any stated margin, and it's otherwise too close to tell if one is within that margin. Signs are counted likewise. A percentage is null where the mean size is within the margin. Agreement between methods doesn't show that they're right.", "quantities": [{"quantity": "the energy that passivation takes up, in eV, with atoms exchanged with their elements and the Fermi level at mid-gap in Si", "methods_and_checks": ["Plane-wave PAW DFT, with waves that fade out about a cutoff of 510 eV and end at 561, the one k-point (¼, ¼, ¼) and 0.01 eV of Gaussian smearing. The meta-GGA r²SCAN and the screened hybrid HSE06 each relaxed all the atoms, at a fixed lattice. The learned potential PET-MAD proposed the forms. Each defect is in its lowest held charge, and a group such as OH is whole unless a note says otherwise. A layer's band edges are calculated apart, in the same functional on a k-mesh, and lined up by the potential at its inner atoms. They are the bulk material's, and lack a thin layer's confinement, though a monolayer's are those of the lone sheet. A crystal's have r²SCAN's shift from spin–orbit coupling, which nothing else has, and a glass's lie in the tails of its bands. Against 10 measured activation energies of H₂'s reaction with dangling bonds and of the H's loss, with zero-point terms, HSE06 was 0.35 eV off on average (16% of their size). That missed our marks, but beat predicting no change between like cases. The others' mean misses were: HISS 0.36 eV (17%), r²SCAN 0.39 eV (18%). At the Si and Ge of a channel, its barriers counted from H₂ in the gas were on average 0.33 eV too low (21%), and its energies to free an H atom 0.48 eV too high (18%). Some of the measured barriers count from H₂ dissolved in the oxide, which could move that first error by 0.1 eV (6%) either way. Those are all in Si, SiGe, SiC or SiO₂, and no other material's, passivant's or step's energy was checked. r²SCAN's anharmonic X–H stretches were on average 2.6% from 12 measured ones, some of them on free surfaces. That failed our check, as it did no better between like cases than predicting no change. Against 10 measured levels of dangling bonds at Si and SiC under SiO₂, HSE06 was 0.58 eV off on average (28% of the gap). That failed our check, as it did no better between like cases than predicting no change. On Si its +1/0 levels were on average 0.31 eV too low (28%), and its 0/−1 levels 0.13 eV too high (12%). On SiC those of a C adatom over a second-layer C, which may not be the measured centre, were 2.01 eV too high (62%). Against 46 measured levels of main-group defects in bulk crystals, placed in the middle of such stacks' channels, HSE06 gave a value for 43, and was 0.13 eV off on average (7% of the gap). That missed our marks, but beat predicting no change between like cases. Against 24 measured levels of transition metals placed likewise, HSE06 was 0.18 eV off on average (13% of the gap). That passed our check. Against 9 measured levels in insulators, which are less surely assigned, HSE06 gave a value for 7, and was 0.54 eV off on average (8% of the insulator's calculated gap), mostly too low. That missed our marks, but beat predicting no change between like cases. Against 36 measured valence offsets at insulators, HSE06 was 0.73 eV off on average (36% of their size), mostly too low. That missed our marks, but beat predicting no change between like cases. HSE06's isotropic hyperfine couplings were a median of 22% from 9 measured ones. That missed our marks, but beat predicting no change between like cases. For SiO₂ on Si(001) (model 2), the HSE06 barrier for holes from Si into amorphous SiO₂, as a mean over its interfaces, is 0.73 eV (16%) under the median of 4 laboratories' measurements. For SiO₂ on Si(001) (model 2), the HSE06 barrier for electrons from the valence edge of Si into amorphous SiO₂, as a mean over its interfaces, is 0.51 eV (12%) under the median of 2 laboratories' measurements. "], "members": [{"member": "B in place of the Si", "HSE06": -1.58, "HISS": -1.53, "r²SCAN": -1.35}, {"member": "Cl", "note": "The stack was built round an H atom at this site, so a larger passivant may have less room than one that was there as the insulator grew.", "HSE06": -3.18, "HISS": -3.42, "r²SCAN": -3.32}, {"member": "F", "note": "The stack was built round an H atom at this site, so a larger passivant may have less room than one that was there as the insulator grew.", "HSE06": -6.19, "HISS": -6.48, "r²SCAN": -6.26}, {"member": "H", "HSE06": -1.98, "HISS": -2.06, "r²SCAN": -1.92}, {"member": "OH", "note": "The stack was built round an H atom at this site, so a larger passivant may have less room than one that was there as the insulator grew.", "HSE06": -5.51, "HISS": -5.81, "r²SCAN": -5.55}, {"member": "P in place of the Si", "HSE06": 0.43, "HISS": 0.52, "r²SCAN": 0.66}], "agreement": {"margin": 0.05, "all methods": {"on_each_member's_sign": {"agree": 6, "disagree": 0}, "on_each_pair's_order": {"agree": 15, "disagree": 0}}, "HISS against HSE06": {"on_each_member's_sign": {"agree": 6, "disagree": 0}, "on_each_pair's_order": {"agree": 15, "disagree": 0}, "mean_difference": -0.128, "mean_absolute_difference_as_percent_of_the_mean_size": 5.6, "mean_absolute_difference_in_changes_between_members_as_percent_of_their_mean_size": 6.8}, "r²SCAN against HSE06": {"on_each_member's_sign": {"agree": 6, "disagree": 0}, "on_each_pair's_order": {"agree": 15, "disagree": 0}, "mean_difference": 0.045, "mean_absolute_difference_as_percent_of_the_mean_size": 4.1, "mean_absolute_difference_in_changes_between_members_as_percent_of_their_mean_size": 6.2}}}, {"quantity": "the binding energy against the free atoms or radicals, in eV, with the Fermi level at mid-gap in Si", "methods_and_checks": ["Plane-wave PAW DFT, with waves that fade out about a cutoff of 510 eV and end at 561, the one k-point (¼, ¼, ¼) and 0.01 eV of Gaussian smearing. The meta-GGA r²SCAN and the screened hybrid HSE06 each relaxed all the atoms, at a fixed lattice. The learned potential PET-MAD proposed the forms. Each defect is in its lowest held charge, and a group such as OH is whole unless a note says otherwise. A layer's band edges are calculated apart, in the same functional on a k-mesh, and lined up by the potential at its inner atoms. They are the bulk material's, and lack a thin layer's confinement, though a monolayer's are those of the lone sheet. A crystal's have r²SCAN's shift from spin–orbit coupling, which nothing else has, and a glass's lie in the tails of its bands. Against 10 measured activation energies of H₂'s reaction with dangling bonds and of the H's loss, with zero-point terms, HSE06 was 0.35 eV off on average (16% of their size). That missed our marks, but beat predicting no change between like cases. The others' mean misses were: HISS 0.36 eV (17%), r²SCAN 0.39 eV (18%). At the Si and Ge of a channel, its barriers counted from H₂ in the gas were on average 0.33 eV too low (21%), and its energies to free an H atom 0.48 eV too high (18%). Some of the measured barriers count from H₂ dissolved in the oxide, which could move that first error by 0.1 eV (6%) either way. Those are all in Si, SiGe, SiC or SiO₂, and no other material's, passivant's or step's energy was checked. r²SCAN's anharmonic X–H stretches were on average 2.6% from 12 measured ones, some of them on free surfaces. That failed our check, as it did no better between like cases than predicting no change. Against 10 measured levels of dangling bonds at Si and SiC under SiO₂, HSE06 was 0.58 eV off on average (28% of the gap). That failed our check, as it did no better between like cases than predicting no change. On Si its +1/0 levels were on average 0.31 eV too low (28%), and its 0/−1 levels 0.13 eV too high (12%). On SiC those of a C adatom over a second-layer C, which may not be the measured centre, were 2.01 eV too high (62%). Against 46 measured levels of main-group defects in bulk crystals, placed in the middle of such stacks' channels, HSE06 gave a value for 43, and was 0.13 eV off on average (7% of the gap). That missed our marks, but beat predicting no change between like cases. Against 24 measured levels of transition metals placed likewise, HSE06 was 0.18 eV off on average (13% of the gap). That passed our check. Against 9 measured levels in insulators, which are less surely assigned, HSE06 gave a value for 7, and was 0.54 eV off on average (8% of the insulator's calculated gap), mostly too low. That missed our marks, but beat predicting no change between like cases. Against 36 measured valence offsets at insulators, HSE06 was 0.73 eV off on average (36% of their size), mostly too low. That missed our marks, but beat predicting no change between like cases. HSE06's isotropic hyperfine couplings were a median of 22% from 9 measured ones. That missed our marks, but beat predicting no change between like cases. For SiO₂ on Si(001) (model 2), the HSE06 barrier for holes from Si into amorphous SiO₂, as a mean over its interfaces, is 0.73 eV (16%) under the median of 4 laboratories' measurements. For SiO₂ on Si(001) (model 2), the HSE06 barrier for electrons from the valence edge of Si into amorphous SiO₂, as a mean over its interfaces, is 0.51 eV (12%) under the median of 2 laboratories' measurements. "], "members": [{"member": "Cl", "note": "The stack was built round an H atom at this site, so a larger passivant may have less room than one that was there as the insulator grew.", "HSE06": 4.49, "HISS": 4.63, "r²SCAN": 4.62}, {"member": "F", "note": "The stack was built round an H atom at this site, so a larger passivant may have less room than one that was there as the insulator grew.", "HSE06": 6.97, "HISS": 7.13, "r²SCAN": 7.11}, {"member": "H", "HSE06": 4.25, "HISS": 4.32, "r²SCAN": 4.26}, {"member": "OH", "note": "The stack was built round an H atom at this site, so a larger passivant may have less room than one that was there as the insulator grew.", "HSE06": 5.9, "HISS": 6.04, "r²SCAN": 6.0}], "agreement": {"margin": 0.05, "all methods": {"on_each_member's_sign": {"agree": 4, "disagree": 0}, "on_each_pair's_order": {"agree": 6, "disagree": 0}}, "HISS against HSE06": {"on_each_member's_sign": {"agree": 4, "disagree": 0}, "on_each_pair's_order": {"agree": 6, "disagree": 0}, "mean_difference": 0.127, "mean_absolute_difference_as_percent_of_the_mean_size": 2.4, "mean_absolute_difference_in_changes_between_members_as_percent_of_their_mean_size": 2.8}, "r²SCAN against HSE06": {"on_each_member's_sign": {"agree": 4, "disagree": 0}, "on_each_pair's_order": {"agree": 6, "disagree": 0}, "mean_difference": 0.095, "mean_absolute_difference_as_percent_of_the_mean_size": 1.8, "mean_absolute_difference_in_changes_between_members_as_percent_of_their_mean_size": 4.4}}}]}